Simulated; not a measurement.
{"formula": "MnRh3Al4", "space_group": "Pmmm", "property": "plasma frequency and Fermi velocity", "method": {"name": "r²SCAN", "program": "The DFT code and BoltzTraP2 26.3.1", "known_error": "In our tests on 28 metals, its plasma frequencies missed the measured ones by 13% in the median and were mostly too high, most of all in the magnets Fe and FeSn, at 1.7 and 2.6 times the measured."}, "notes": ["BoltzTraP2 interpolated the bands from 435 irreducible k-points. The sums over the Fermi surface are at 300 K, without spin–orbit coupling. The plasma frequency is Drude's, unscreened. All electrons are taken to have one mean free path λ, which isn't calculated. Correlations that make electrons heavier are left out.", "These are the figures of the magnetic order that is given, and can change much with that order.", "The remaining notes are on the crystal's structure and ground state.", "r²SCAN can give a metal moments that are too large, or that the real one lacks, and can choose the wrong order."], "values": {"plasma_frequency_eV": 2.22, "rms_fermi_velocity_1e5_m_per_s": 2.7, "resistivity_times_mean_free_path_1e-16_ohm_m2": 30.3, "lowest_plasma_frequency_eV": 1.95, "highest_plasma_frequency_eV": 2.59, "resistivity_times_mean_free_path_along_best_axis_1e-16_ohm_m2": 20.9, "resistivity_times_mean_free_path_along_worst_axis_1e-16_ohm_m2": 43.8}, "structure": {"cell": {"a": 2.992, "b": 4.22, "c": 8.463}, "sites": [["Mn", "1a", 0, 0, 0], ["Rh", "1c", 0, 0, 0.5], ["Rh", "2r", 0, 0.5, 0.2478], ["Al", "1f", 0.5, 0.5, 0], ["Al", "1h", 0.5, 0.5, 0.5], ["Al", "2s", 0.5, 0, 0.254]], "relaxed_in": "r²SCAN", "starting_structure": "a calculated one from the Alexandria database"}, "ground_state": {"method": "r²SCAN", "program": "dft", "energy_above_hull_meV_per_atom": 39, "magnetic_order": "antiferromagnetic"}, "notes_on_the_results": {"notes": ["The plasma frequency is 2.59 eV along a, 2.09 along c and 1.95 along b, with a root mean square of 2.22. On their own k-mesh, these sums have 0.35 states per eV and atom at the Fermi level.", "The resistivity times λ is 20.9 × 10⁻¹⁶ Ω m² along a, 35.4 along c and 43.8 along b, with a harmonic mean of 30.3."]}, "run_times": {"this_property": ["r²SCAN single point with band energies, 5 runs (16 atoms, 420 k-points, spin-polarised): from 29 s (bands at 74 k-points) to 63 s (bands at 435 k-points) on 16 vCPUs (AMD EPYC), summing to 3.9 min.", "BoltzTraP2, band interpolation and Boltzmann transport, 3 runs (16 atoms): from 4 s (20 bands, 74 irreducible k-points) to 5 s (20 bands, 435 irreducible k-points) on 4 vCPUs (Intel Xeon), summing to 13 s.", "Together these used 63 vCPU-minutes."]}}